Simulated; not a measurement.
{"formula": "BaGeWO6", "space_group": "P-31c", "property": "Bader charges", "method": {"name": "r²SCAN, with Bader's analysis of the density", "program": "our DFT code", "known_error": "In our tests on over 100 crystals, our DFT code's and VASP's mean charges of an element differed by 0.01 e in the median, and by about 0.3 e at most, in perchlorates, where our DFT code's match a calculation with all the electrons."}, "notes": ["A Bader charge is not an oxidation state: in a salt it's usually smaller, and in an alloy it also counts how the atoms share the space.", "Our own script averages the atoms' charges, and gives any maximum of the density on a bond between two like atoms of a non-metal or metalloid to those atoms.", "The values leave out spin–orbit coupling.", "The remaining notes are on the crystal's structure and ground state.", "The gap in r²SCAN is typically 20 to 30% too narrow, by our tests."], "structure": {"cell": {"a": 5.139, "c": 11.452}, "sites": [["Ba", "2b", 0, 0, 0], ["Ge", "2c", "1/3", "2/3", 0.25], ["W", "2d", "2/3", "1/3", 0.25], ["O", "12i", 0.0031, 0.3982, 0.1556]], "relaxed_in": "r²SCAN", "starting_structure": "a calculated one from the Alexandria database"}, "values": {"mean_charges_e": {"Ba": 1.72, "Ge": 2.54, "W": 3.14, "O": -1.23}, "mean_basin_volumes_Å3": {"Ba": 25.6, "Ge": 6.2, "W": 8.8, "O": 15.1}}, "ground_state": {"method": "r²SCAN", "program": "our DFT code", "energy_above_hull_meV_per_atom": 82, "magnetic_order": "none"}, "run_times": {"this_property": ["Our DFT code, r²SCAN single point with Bader charges (18 atoms, 256 k-points): 28 s on 4 vCPUs (AMD EPYC)."]}}